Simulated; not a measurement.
{"formula": "NaSn(C2O4)F·H2O", "space_group": "P-1", "property": "refractive index and optical absorption", "method": {"name": "r²SCAN+rVV10 by independent particles, moved to HSE06's gap, without excitons, local fields, phonons or spin–orbit coupling", "program": "dft", "known_error": "In our tests on 54 crystals with direct gaps over 1.2 eV, it missed the refractive index measured below the gap by 3% on average, while Abbe numbers were about a quarter too high, and absorption near the edge was often only half the measured."}, "notes": ["Local fields, which are strong in a molecule or a molecular ion, would lower the index most along its bonds, and can halve the birefringence, though they hardly changed a carbonate's.", "The onsets share the error of HSE06's gap. In our tests on 31 oxides and halides of Zn, Cd, Ga, In, Ge, Sn or Sb, HSE06's gap was nearly always narrower than the measured one, by 0.55 eV on average.", "Coordinates of k are in the reciprocal axes of the conventional cell.", "The remaining notes are on the crystal's structure and ground state.", "The gap in r²SCAN+rVV10 is typically 20 to 30% too narrow, by our tests."], "caution": "The crystal's structure or ground state is in some doubt; see the notes after the results.", "structure": {"cell": {"a": 5.938, "b": 6.937, "c": 8.147, "alpha": 109.72, "beta": 108.01, "gamma": 97.42}, "sites": [["Na", "2i", 0.0843, 0.2576, 0.4847], ["Sn", "2i", 0.0822, 0.239, 0.9572], ["H", "2i", 0.3021, 0.7051, 0.8094], ["H", "2i", 0.369, 0.683, 0.633], ["C", "2i", 0.3711, 0.7765, 0.3585], ["C", "2i", 0.4756, 0.8154, 0.2168], ["O", "2i", 0.1432, 0.7642, 0.3197], ["O", "2i", 0.2492, 0.6235, 0.675], ["O", "2i", 0.2979, 0.1522, 0.7388], ["O", "2i", 0.322, 0.8082, 0.066], ["O", "2i", 0.4876, 0.2396, 0.5021], ["F", "2i", 0.0336, 0.0846, 0.1766]], "relaxed_in": "r²SCAN+rVV10", "starting_structure": "a measured one from the Crystallography Open Database"}, "values": {"refractive_index_at_long_wavelengths": 1.7, "electronic_permittivity": 2.89, "refractive_index_at_589_nm": 1.74, "refractive_index_at_589_nm_by_polarisation": {"nearly perpendicular to the ac plane": 1.6, "at 16° from c": 1.72, "at 32° from a": 1.87}, "birefringence_at_long_wavelengths": 0.241, "birefringence_at_589_nm": 0.266, "abbe_number": 25, "onset_of_direct_absorption_at_1_per_μm_eV": 3.95, "onset_above_band_gap_eV": 0.04, "onset_of_direct_absorption_at_10_per_μm_eV": 4.43, "direct_absorption_at_589_nm_per_μm": 0, "efficiency_of_an_ideal_solar_cell_0.5_μm_thick_by_direct_absorption_percent": 0.0}, "ground_state": {"method": "r²SCAN+rVV10", "program": "dft", "energy_above_hull_meV_per_atom": 109, "magnetic_order": "none"}, "notes_on_the_results": {"notes": ["Every transition is moved up by 0.89 eV, which makes the least direct gap 3.95 eV, as in HSE06. The band gap in HSE06 is 3.91 eV, and without phonons nothing is absorbed between the two.", "The transition across r²SCAN+rVV10's least direct gap, at the zone-boundary point k = (0.5, 0, 0), is weak: its Kane energy 2|p|²/m is 0.75 eV, as a mean over polarisations. The first transition at that point whose mean Kane energy is 1 eV or more lies 1.37 eV higher.", "Some polarisation reaches 1 per μm at 3.95 eV, and at 4.35 eV all of them do, a spread of 0.39 eV. The first polarisation lies at 16° from a and the last at 40° from b, 84° apart.", "Up to 11 eV, the mean ε₂, smoothed, has 7 peaks, of which the lowest in energy and the most prominent are 0.83 at 4.5 eV, 3.1 at 7.0 eV, 2.3 at 9.0 eV and 2.5 at 10.1 eV.", "The remaining notes are on the crystal's structure and ground state.", "Its volume ends 6% smaller than in the measured structure from which it began."]}, "run_times": {"this_property": ["HSE06 single point with band energies (24 atoms, 36 k-points, bands at 7 k-points): 44 s on 16 vCPUs (AMD EPYC).", "r²SCAN+rVV10 single point with independent-particle optics, 2 runs (24 atoms, 80 k-points): 23 s (1 k-point for the optics, 37 empty bands) and 3.9 min (66 empty bands) on 16 vCPUs (AMD EPYC).", "Together these used 79 vCPU-minutes."]}}